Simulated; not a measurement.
{"formula": "EuAg5", "space_group": "P6/mmm", "property": "surface energy and work function", "of": {"face": "(0 0 0 1)", "terminations": ["3 Ag, with EuAg2 at 2.31 Å beneath it as cut", "EuAg2, with 3 Ag at 2.31 Å beneath it as cut"]}, "method": {"name": "r²SCAN on a slab", "program": "dft", "known_error": "In our r²SCAN tests on four faces of Fe and Ni, work functions were 0.25 to 1.0 eV too low, and Fe's mean surface energy matched measurement; other magnets' are untested."}, "notes": ["The slab was started in the crystal's magnetic order, and no other was tried at the face.", "The surface stress is rough: in our test on one face of a metal, it went from 0.8 to 1.9 N/m with the mesh and the thickness.", "The moments are sizes, for each element's outermost atoms, however deep those lie. Each is within a sphere whose radius is about 0.4 of its atom's shortest bond, so a change in that bond at the face changes the value by that alone.", "The cut breaks 21.8 Ag–Ag (2.83 Å) and 21.8 Eu–Ag (3.65 Å) bonds per nm², for the two new faces together.", "The slab's two sides differ, so its energy and stress are their means, and any pair of numbers is in the order of the terminations.", "The slab is bare and stoichiometric. A learned potential (PET-OMat) chose its cut and starting positions, from which r²SCAN relaxed it, with its middle held. A reconstruction may have been missed, and no other thickness was tried.", "The remaining notes are on the crystal's structure and ground state.", "r²SCAN puts Eu's filled 4f levels too high, which narrows the gap of a compound of divalent Eu or closes it, and its volume can be 5% too small.", "r²SCAN can choose the wrong magnetic order in a metal."], "structure": {"cell": {"a": 5.635, "c": 4.629}, "sites": [["Eu", "1a", 0, 0, 0], ["Ag", "2c", "1/3", "2/3", 0], ["Ag", "3g", 0.5, 0, 0.5]], "relaxed_in": "r²SCAN", "starting_structure": "a measured one from the Crystallography Open Database", "slab": {"atoms": 18, "thickness_A": 13.9, "surface_cell": {"a": 5.64, "b": 5.64, "gamma": 120.0}}}, "values": {"mean_surface_energy_J_per_m2": 0.87, "work_function_eV": [4.17, 3.8], "mean_tensile_surface_stress_averaged_over_directions_N_per_m": 0.6, "outer_atoms_move_out_from_slab_middle_A": [{"Ag": -0.05}, {"Eu": -0.35, "Ag": 0.05}], "moment_within_spheres_of_topmost_atoms_μB": [{"Eu": 6.9}, {"Eu": 6.92}], "their_moment_within_spheres_in_the_crystal_μB": [{"Eu": 6.9}, {"Eu": 6.9}]}, "ground_state": {"method": "r²SCAN", "program": "dft", "energy_above_hull_meV_per_atom": 0, "magnetic_order": "ferromagnetic"}, "run_times": {"this_property": ["The learned potential PET-OMat, first guess at the structure, which DFT may not use (6 atoms): 8 s on 4 vCPUs (AMD EPYC).", "The learned potential PET-OMat, screening and relaxations of candidate slabs, 3 runs (at most 96 atoms): from 34 s (1 face) to 3.0 min (12 faces) on 16 vCPUs (AMD EPYC), summing to 4.3 min.", "r²SCAN relaxation in a fixed cell, 6 runs (spin-polarised, cell with vacuum): from 27 s (18 atoms, 49 k-points, 3 steps) to 5.6 min (48 atoms, 20 k-points, 4 steps) on 16 vCPUs (AMD EPYC), summing to 16 min.", "r²SCAN single point, 9 runs (spin-polarised): from 27 s (6 atoms, 2,000 k-points) to 7.6 min (48 atoms, 40 k-points, cell with vacuum) on 16 vCPUs (AMD EPYC), summing to 23 min.", "r²SCAN single point, 2 runs (6 atoms, spin-polarised): 28 s (1,500 k-points) and 1.9 min (1,680 k-points) on 4 vCPUs (AMD EPYC).", "Together these used 12 vCPU-hours.", "These runs were for 6 cuts of its faces together."]}}